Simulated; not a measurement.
{"formula": "C34H22N4O8", "space_group": "P-1", "property": "electric field gradients and quadrupole couplings", "method": {"name": "r²SCAN+rVV10", "program": "dft", "known_error": "In our tests on 74 crystals, 83 quadrupole couplings of various elements lay typically 10% from the measured ones, and within 25% four times in five, though small ones can be far off."}, "notes": ["The gradients are for atoms at rest. Vzz is the tensor's principal value of largest size. A coupling is the size of eQVzz/h, for the isotope's tabulated quadrupole moment Q (Stone, IAEA, INDC(NDS)-0833, 2021). A site's number counts its element's sites in the structure's order.", "Our tests had no ²H, and no ¹⁴N in a molecule. Where water or a CH₃, NH₃ or NH₄ group turns, a measured coupling is an average, and can be far smaller.", "The remaining notes are on the crystal's structure and ground state.", "In a crystal of molecules, the gap in r²SCAN+rVV10 was typically 35 to 45% narrower than by G₀W₀ in our tests."], "caution": "Some of these results are doubtful; see the notes after them.", "values": {"sites": {"C1": {"Vzz_1e21_V_per_m2": 3.48, "asymmetry": 0.15}, "C2": {"Vzz_1e21_V_per_m2": -2.78, "asymmetry": 0.69}, "C3": {"Vzz_1e21_V_per_m2": 2.41, "asymmetry": 0.52}, "C4": {"Vzz_1e21_V_per_m2": 2.76, "asymmetry": 0.16}, "C5": {"Vzz_1e21_V_per_m2": 2.54, "asymmetry": 0.12}, "C6": {"Vzz_1e21_V_per_m2": 3.8, "asymmetry": 0.21}, "C7": {"Vzz_1e21_V_per_m2": 3.58, "asymmetry": 0.5}, "C8": {"Vzz_1e21_V_per_m2": 3.7, "asymmetry": 0.21}, "C9": {"Vzz_1e21_V_per_m2": 3.7, "asymmetry": 0.91}, "C10": {"Vzz_1e21_V_per_m2": 2.45, "asymmetry": 0.49}, "C11": {"Vzz_1e21_V_per_m2": 3.52, "asymmetry": 0.24}, "C12": {"Vzz_1e21_V_per_m2": 3.52, "asymmetry": 0.81}, "C13": {"Vzz_1e21_V_per_m2": 4.34, "asymmetry": 0.16}, "C14": {"Vzz_1e21_V_per_m2": 2.89, "asymmetry": 0.17}, "C15": {"Vzz_1e21_V_per_m2": 3.15, "asymmetry": 0.29}, "C16": {"Vzz_1e21_V_per_m2": 2.22, "asymmetry": 0.47}, "C17": {"Vzz_1e21_V_per_m2": 2.94, "asymmetry": 0.09}, "H1": {"Vzz_1e21_V_per_m2": 2.87, "asymmetry": 0.05, "isotope": "2H", "quadrupole_coupling_size_MHz": 0.198, "highest_NQR_line_MHz": 0.151}, "H2": {"Vzz_1e21_V_per_m2": 0.99, "asymmetry": 0.37, "isotope": "2H", "quadrupole_coupling_size_MHz": 0.068, "highest_NQR_line_MHz": 0.057}, "H3": {"Vzz_1e21_V_per_m2": 2.4, "asymmetry": 0.12, "isotope": "2H", "quadrupole_coupling_size_MHz": 0.166, "highest_NQR_line_MHz": 0.13}, "H4": {"Vzz_1e21_V_per_m2": 2.73, "asymmetry": 0.05, "isotope": "2H", "quadrupole_coupling_size_MHz": 0.189, "highest_NQR_line_MHz": 0.144}, "H5": {"Vzz_1e21_V_per_m2": 2.81, "asymmetry": 0.06, "isotope": "2H", "quadrupole_coupling_size_MHz": 0.194, "highest_NQR_line_MHz": 0.148}, "H6": {"Vzz_1e21_V_per_m2": 2.79, "asymmetry": 0.05, "isotope": "2H", "quadrupole_coupling_size_MHz": 0.193, "highest_NQR_line_MHz": 0.147}, "H7": {"Vzz_1e21_V_per_m2": 2.84, "asymmetry": 0.07, "isotope": "2H", "quadrupole_coupling_size_MHz": 0.196, "highest_NQR_line_MHz": 0.151}, "H8": {"Vzz_1e21_V_per_m2": 2.72, "asymmetry": 0.06, "isotope": "2H", "quadrupole_coupling_size_MHz": 0.188, "highest_NQR_line_MHz": 0.144}, "H9": {"Vzz_1e21_V_per_m2": 2.82, "asymmetry": 0.06, "isotope": "2H", "quadrupole_coupling_size_MHz": 0.195, "highest_NQR_line_MHz": 0.149}, "H10": {"Vzz_1e21_V_per_m2": 2.76, "asymmetry": 0.03, "isotope": "2H", "quadrupole_coupling_size_MHz": 0.191, "highest_NQR_line_MHz": 0.144}, "H11": {"Vzz_1e21_V_per_m2": 2.75, "asymmetry": 0.08, "isotope": "2H", "quadrupole_coupling_size_MHz": 0.19, "highest_NQR_line_MHz": 0.146}, "O1": {"Vzz_1e21_V_per_m2": -13.8, "asymmetry": 0.51, "isotope": "17O", "quadrupole_coupling_size_MHz": 8.52, "highest_NQR_line_MHz": 2.44}, "O2": {"Vzz_1e21_V_per_m2": -14.6, "asymmetry": 0.09, "isotope": "17O", "quadrupole_coupling_size_MHz": 9.03, "highest_NQR_line_MHz": 2.71}, "O3": {"Vzz_1e21_V_per_m2": -10.6, "asymmetry": 0.78, "isotope": "17O", "quadrupole_coupling_size_MHz": 6.59, "highest_NQR_line_MHz": 1.8}, "O4": {"Vzz_1e21_V_per_m2": 12.5, "asymmetry": 0.36, "isotope": "17O", "quadrupole_coupling_size_MHz": 7.76, "highest_NQR_line_MHz": 2.27}, "N1": {"Vzz_1e21_V_per_m2": -2.91, "asymmetry": 0.91, "Vzz_axis": "towards a neighbouring H", "isotope": "14N", "quadrupole_coupling_size_MHz": 1.44, "highest_NQR_line_MHz": 1.4}, "N2": {"Vzz_1e21_V_per_m2": -9.56, "asymmetry": 0.25, "Vzz_axis": "at 56° to its shortest bond (to C)", "isotope": "14N", "quadrupole_coupling_size_MHz": 4.73, "highest_NQR_line_MHz": 3.84}}}, "structure": {"cell": {"a": 6.915, "b": 7.055, "c": 13.742, "alpha": 92.94, "beta": 103.09, "gamma": 106.07}, "sites": [["C", "2i", 0.0303, 0.1687, 0.2533], ["C", "2i", 0.0275, 0.306, 0.8994], ["C", "2i", 0.0767, 0.7865, 0.9465], ["C", "2i", 0.1349, 0.2387, 0.1009], ["C", "2i", 0.1324, 0.759, 0.0512], ["C", "2i", 0.1857, 0.2134, 0.2035], ["C", "2i", 0.1738, 0.8504, 0.8004], ["C", "2i", 0.2048, 0.4306, 0.6252], ["C", "2i", 0.2171, 0.6823, 0.2485], ["C", "2i", 0.2381, 0.3296, 0.948], ["C", "2i", 0.2887, 0.2924, 0.0453], ["C", "2i", 0.2829, 0.0966, 0.5186], ["C", "2i", 0.3387, 0.7946, 0.1062], ["C", "2i", 0.3605, 0.4627, 0.5621], ["C", "2i", 0.3819, 0.7567, 0.2051], ["C", "2i", 0.3929, 0.3052, 0.5082], ["C", "2i", 0.4692, 0.6562, 0.5535], ["H", "2i", 0.0601, 0.1485, 0.3321], ["H", "2i", 0.1049, 0.405, 0.7658], ["H", "2i", 0.1508, 0.8395, 0.4402], ["H", "2i", 0.2365, 0.644, 0.3247], ["H", "2i", 0.2968, 0.8816, 0.7612], ["H", "2i", 0.3472, 0.2353, 0.2419], ["H", "2i", 0.3538, 0.3752, 0.9055], ["H", "2i", 0.4483, 0.3032, 0.0827], ["H", "2i", 0.4418, 0.7794, 0.593], ["H", "2i", 0.4617, 0.8549, 0.0696], ["H", "2i", 0.4611, 0.2197, 0.7502], ["O", "2i", 0.0162, 0.3648, 0.582], ["O", "2i", 0.2259, 0.0479, 0.5938], ["O", "2i", 0.2789, 0.4831, 0.7191], ["O", "2i", 0.2539, 0.9716, 0.4379], ["N", "2i", 0.0223, 0.6554, 0.1975], ["N", "2i", 0.2282, 0.8303, 0.8971]], "relaxed_in": "r²SCAN+rVV10", "starting_structure": "a measured one from the Crystallography Open Database"}, "ground_state": {"method": "r²SCAN+rVV10", "program": "dft", "energy_above_hull_meV_per_atom": 205, "magnetic_order": "none"}, "notes_on_the_results": {"notes": ["By Löwdin's projections, N1's p orbital along the axis of Vzz holds 1.38 electrons, and the two across it 1.26 each on average; N2's p orbital along the axis of Vzz holds 1.62 electrons, and the two across it 1.15 each on average. These counts move charge from anions to cations, so they compare only between sites with like neighbours, and to about 0.03 electron. In our tests such counts followed large changes of a gradient, but not always those of about 10%.", "Where the asymmetry is near 1, Vzz's sign and axis say little.", "The remaining notes are on the crystal's structure and ground state.", "Its volume ends 7% smaller than in the measured structure from which it began. The calculation leaves out thermal and zero-point expansion."]}, "run_times": {"this_property": ["r²SCAN+rVV10 single point with electric field gradients (68 atoms, 72 k-points): 47 s on 16 vCPUs (Intel Xeon).", "r²SCAN+rVV10 single point (68 atoms, 72 k-points): 67 s on 16 vCPUs (Intel Xeon).", "Together these used 30 vCPU-minutes."]}}